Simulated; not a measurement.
{"formula": "CaRh6Sn6", "space_group": "Immm", "property": "relaxed structure and formation energy", "method": {"name": "r²SCAN", "program": "dft", "known_error": "On alloys and other crystals with few anions or none in our tests, it missed measured formation enthalpies by 0.05 eV per atom and volumes by 1.5% on average. Its competing phases and elements may have used any of our builds. Put on one zero, their energies agreed within 0.13 meV per atom in nine of ten, but about one magnetic run in fifty ended in another state."}, "notes": ["A learned potential took the relaxation's first steps, and DFT finished it. No distortion of lower symmetry was looked for, except any that an order of spins or orbitals brings, so the crystal may be unstable against one.", "The values with spin–orbit coupling rest on a further run, with no atom moved. All the others leave it out.", "The hull is built from a list of measured and predicted phases of these elements, in the same method. Most of those were relaxed by a learned potential and then loosely by DFT, which in a few left the potential's cell as it was.", "In our tests the cohesive energies of 22 transition metals missed by 0.4 eV per atom on average, and a compound carries its elements' errors in proportion.", "The states at the Fermi level are averaged over about 0.1 eV.", "A label such as Rh1 counts that element's sites, in the structure's order.", "The formation energy is relative to fcc Ca, fcc Rh and grey Sn.", "Our list of phases has no other structure of this formula, so none was compared.", "r²SCAN puts grey tin, the reference for Sn, about 0.1 eV per atom too far below white tin, the metal (against the real difference in Mehl et al., arXiv:2010.07168). So a metal's formation energy can be about 0.1 eV too high for each Sn atom, as our fit to measured intermetallics also finds, with a wide scatter. That changes its energy above the hull only where elemental Sn is a competing phase."], "structure": {"cell": {"a": 5.649, "b": 8.655, "c": 9.769}, "sites": [["Ca", "2a", 0, 0, 0], ["Rh", "4h", 0, 0.2485, 0.5], ["Rh", "8k", 0.25, 0.25, 0.25], ["Sn", "4g", 0, 0.3368, 0], ["Sn", "4i", 0, 0, 0.3346], ["Sn", "4j", 0.5, 0, 0.1679]], "relaxed_in": "r²SCAN", "before_relaxation": {"source": "a calculated one from the Alexandria database", "space_group": "Immm", "cell": {"a": 5.691, "b": 8.732, "c": 9.847}, "sites": [["Ca", "2a", 0, 0, 0], ["Rh", "4h", 0, 0.2499, 0.5], ["Rh", "8k", 0.25, 0.25, 0.25], ["Sn", "4g", 0, 0.337, 0], ["Sn", "4i", 0, 0, 0.3351], ["Sn", "4j", 0.5, 0, 0.1686]]}}, "values": {"formation_energy_eV_per_atom": -0.549, "energy_above_hull_meV_per_atom": 4, "cohesive_energy_eV_per_atom": 4.73, "band_gap_eV": 0.0, "states_at_fermi_level_per_eV_per_atom": 0.28, "unenhanced_sommerfeld_coefficient_mJ_per_K2_per_mol_of_atoms": 0.66, "density_g_per_cm3": 9.52, "volume_Å3_per_atom": 18.37, "magnetic_order": "none", "formation_energy_with_spin_orbit_eV_per_atom": -0.544, "band_gap_with_spin_orbit_eV": 0.0, "states_at_fermi_level_with_spin_orbit_per_eV_per_atom": 0.28, "dimensions_of_bonding": 3, "is_polar": false, "nearest_neighbours_Å": {"Rh–Sn": 2.69, "Sn–Sn": 2.83, "Ca–Sn": 2.91}, "neighbours": {"Ca": "8 Sn (2 at 2.91 and 6 at 3.27 Å, the nearest two 180° apart)", "Rh1": "6 Sn (2 at 2.69, 2 at 2.73 and 2 at 2.92 Å) and 4 Rh at 2.82 Å", "Rh2": "6 Sn (4 at 2.71 and 2 at 2.92 Å) and 4 Rh at 2.82 Å", "Sn1": "1 Sn at 2.83 Å, 1 Ca at 2.91 Å and 6 Rh at 2.92 Å", "Sn2": "6 Rh (2 at 2.69 and 4 at 2.71 Å), 3 Sn (1 at 3.23 and 2 at 3.26 Å) and 1 Ca at 3.27 Å", "Sn3": "6 Rh (4 at 2.71 and 2 at 2.73 Å), 3 Sn (2 at 3.26 and 1 at 3.28 Å) and 2 Ca at 3.27 Å"}, "shortest_distances_of_other_pairs_Å": {"Ca–Rh": 3.56}, "lowest_mixture_of_other_formulas": [{"formula": "RhSn", "space_group": "Pnma", "share_of_atoms": 0.615, "formation_energy_eV_per_atom": -0.488, "structure_is_by_analogy": true}, {"formula": "CaRh2Sn2", "space_group": "P4/nmm", "share_of_atoms": 0.385, "formation_energy_eV_per_atom": -0.658, "structure_is_from": "Alexandria"}], "energy_above_that_mixture_meV_per_atom": 4}, "notes_on_the_results": {"notes": ["The RhSn in the mixture lies 27 meV per atom below a measured form, which is in space group P2_13 (COD 1538742).", "The relaxed crystal is itself among the listed phases, one from Alexandria.", "No lower state came from starting with parallel spins."]}, "run_times": {"relaxation_and_ground_state": ["The learned potential PET-MAD, first guess at the structure, which DFT may not use (13 atoms): 11 s on 4 vCPUs (Intel Xeon).", "r²SCAN single point, 4 runs (13 atoms): from 18 s (144 k-points, light settings) to 65 s (144 k-points, spin-polarised, light settings) on 4 vCPUs (Intel Xeon), summing to 2.5 min.", "r²SCAN single point (13 atoms, 360 k-points): 10 s on 16 vCPUs (AMD EPYC).", "r²SCAN relaxation (13 atoms, 192 k-points, 5 steps): 8 s on 16 vCPUs (AMD EPYC).", "r²SCAN single point with band energies (13 atoms, 180 k-points, bands at 161 k-points): 28 s on 16 vCPUs (Intel Xeon).", "r²SCAN single point with density of states (13 atoms, 75 k-points, 600-point k-mesh for the density of states): 12 s on 16 vCPUs (AMD EPYC).", "r²SCAN+SOC single point with density of states (13 atoms, 75 k-points, 600-point k-mesh for the density of states): 87 s on 16 vCPUs (Intel Xeon).", "Together these used 49 vCPU-minutes."]}}